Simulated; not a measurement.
{"formula": "Ag3Mn(PO4)2", "space_group": "P-1", "property": "electric field gradients and quadrupole couplings", "method": {"name": "r²SCAN+U (U = 1.7 eV on Mn)", "program": "dft", "known_error": "In our tests on 74 crystals, none a known magnet or with a U, 83 quadrupole couplings lay typically 10% from the measured ones, but small ones can be far off, and in four salts with nearly degenerate d orbitals Fe's Mössbauer splittings were mostly 1.6 to 3 times too large."}, "notes": ["The gradients are for atoms at rest. Vzz is the tensor's principal value of largest size. A coupling is the size of eQVzz/h, for the isotope's tabulated quadrupole moment Q (Stone, IAEA, INDC(NDS)-0833, 2021). A site's number counts its element's sites in the structure's order.", "The gradients are those of the magnetic state, whose order, uneven filling of the orbitals or slight distortion can give a site a gradient or an asymmetry that the structure's symmetry forbids. Where it makes a site's atoms differ, the largest is given. An NQR line leaves out the hyperfine field of that order, which would split it.", "The remaining notes are on the crystal's structure and ground state.", "In our tests on oxides, the gap in r²SCAN with a U missed measured ones by 0.5 eV on average, and was about as often too wide as too narrow.", "r²SCAN+U can choose the wrong magnetic order, or give one to a crystal that really has none."], "caution": "Some of these results are doubtful; see the notes after them.", "structure": {"cell": {"a": 4.773, "b": 5.228, "c": 7.63, "alpha": 83.41, "beta": 85.23, "gamma": 64.31}, "sites": [["Ag", "1a", 0, 0, 0], ["Ag", "2i", 0.3697, 0.3561, 0.1433], ["Mn", "1b", 0, 0, 0.5], ["P", "2i", 0.3537, 0.3035, 0.7011], ["O", "2i", 0.1884, 0.2274, 0.5684], ["O", "2i", 0.2189, 0.2726, 0.8909], ["O", "2i", 0.2935, 0.9079, 0.2976], ["O", "2i", 0.3183, 0.6111, 0.6642]], "relaxed_in": "r²SCAN+U (U = 1.7 eV on Mn)", "starting_structure": "a guess, made by putting other elements into another crystal's structure, and relaxing or resizing it with learned potentials"}, "values": {"sites": {"Ag1": {"Vzz_1e21_V_per_m2": 14.8, "asymmetry": 0.99}, "Ag2": {"Vzz_1e21_V_per_m2": -11.9, "asymmetry": 0.16}, "Mn": {"Vzz_1e21_V_per_m2": -3.39, "asymmetry": 0.61, "Vzz_axis": "at 72° to its shortest bond (to O)", "isotope": "55Mn", "quadrupole_coupling_size_MHz": 27.1, "highest_NQR_line_MHz": 7.63}, "P": {"Vzz_1e21_V_per_m2": -1.64, "asymmetry": 0.08}, "O1": {"Vzz_1e21_V_per_m2": 11.4, "asymmetry": 0.2, "isotope": "17O", "quadrupole_coupling_size_MHz": 7.04, "highest_NQR_line_MHz": 2.09}, "O2": {"Vzz_1e21_V_per_m2": 8.61, "asymmetry": 0.49, "isotope": "17O", "quadrupole_coupling_size_MHz": 5.33, "highest_NQR_line_MHz": 1.53}, "O3": {"Vzz_1e21_V_per_m2": 8.87, "asymmetry": 0.73, "isotope": "17O", "quadrupole_coupling_size_MHz": 5.49, "highest_NQR_line_MHz": 1.52}, "O4": {"Vzz_1e21_V_per_m2": 8.26, "asymmetry": 0.95, "isotope": "17O", "quadrupole_coupling_size_MHz": 5.11, "highest_NQR_line_MHz": 1.36}}}, "ground_state": {"method": "r²SCAN+U", "program": "dft", "energy_above_hull_meV_per_atom": 0, "magnetic_order": "antiferromagnetic"}, "notes_on_the_results": {"notes": ["By Löwdin's projections, Mn's d orbitals hold 4.93 electrons, and dxy + dx²−y² − (dxz + dyz)/2 − dz² is −0.38, with z along the axis of Vzz. These counts move charge from anions to cations, so they compare only between sites with like neighbours, and to about 0.03 electron. A positive imbalance makes Vzz more positive, but uneven p orbitals, which aren't counted, often outweigh it.", "Where the asymmetry is near 1, Vzz's sign and axis say little.", "The remaining notes are on the crystal's structure and ground state.", "The electrons with a U may settle in several states, and this is the lowest that a search found in this cell."]}, "run_times": {"this_property": ["r²SCAN+U single point with electric field gradients (28 atoms, 112 k-points, spin-polarised): 41 s on 16 vCPUs (AMD EPYC).", "r²SCAN+U single point (28 atoms, 112 k-points, spin-polarised): 57 s on 16 vCPUs (AMD EPYC).", "Together these used 26 vCPU-minutes."]}}